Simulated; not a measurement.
{"formula": "AgHgAsS3", "space_group": "Cc", "property": "effective masses", "method": {"name": "r²SCAN without spin–orbit coupling or phonons, as the bare bands' conductivity masses, averaged over each edge's carriers at 300 K", "program": "The DFT code and BoltzTraP2 26.3.1", "known_error": "In our tests against HSE06 with spin–orbit coupling, r²SCAN's mean masses were 8% off for the electrons of 12 semiconductors and 13% off for the holes of nine, which were mostly too light."}, "notes": ["A carrier's mass is the harmonic mean over directions.", "The distance to the next band is the least at one k-point, among the states within 0.1 eV of the edge.", "Coordinates of k are in the reciprocal axes of the conventional cell.", "The remaining notes are on the crystal's structure and ground state.", "r²SCAN puts Cu's and Ag's filled d levels too high, so such a compound's gap is typically 0.6 to 1.1 eV too narrow, and can close."], "structure": {"cell": {"a": 6.701, "b": 11.339, "c": 7.848, "beta": 114.13}, "sites": [["Ag", "4a", 0, 0.0195, 0], ["Hg", "4a", 0.0231, 0.3189, 0.5332], ["As", "4a", 0.0278, 0.3528, 0.0485], ["S", "4a", 0.3953, 0.375, 0.1936], ["S", "4a", 0.4268, 0.0093, 0.1742], ["S", "4a", 0.469, 0.2855, 0.7377]], "relaxed_in": "r²SCAN", "starting_structure": "a measured one from the Crystallography Open Database"}, "values": {"electron_mass_mₑ": 0.61, "electron_masses_by_direction_mₑ": {"at 7° from [10−1]": 0.4, "along b": 0.6, "at 17° from [101]": 1.3}, "electron_density_of_states_mass_mₑ": 0.73, "effective_density_of_conduction_states_at_300_K_per_cm3": 1.6e+19, "conduction_bottom_at": "Γ", "distance_to_the_next_conduction_band_eV": 0.85, "hole_mass_mₑ": 1.4, "hole_masses_by_direction_mₑ": {"along [10−1]": 0.85, "at 10° from [101]": 1.4, "along b": 2.9}, "hole_density_of_states_mass_mₑ": 2.2, "effective_density_of_valence_states_at_300_K_per_cm3": 7.9e+19, "valence_top_at": "near k = (0.06, 1, 0.26)", "distance_to_the_next_valence_band_eV": 0.11}, "ground_state": {"method": "r²SCAN", "program": "dft", "energy_above_hull_meV_per_atom": 4, "magnetic_order": "none"}, "run_times": {"this_property": ["r²SCAN single point with band energies, 6 runs (12 atoms, 36 k-points): from 10 s (bands at 63 k-points) to 36 s (bands at 279 k-points) on 16 vCPUs (AMD EPYC), summing to 2.5 min.", "r²SCAN single point with band energies (12 atoms, 36 k-points, bands at 1 k-point): 16 s on 4 vCPUs (AMD EPYC).", "BoltzTraP2, band interpolation and Boltzmann transport (12 atoms, 5 bands, 684 irreducible k-points): 23 s on 4 vCPUs (Intel Xeon).", "Together these used 42 vCPU-minutes."]}}